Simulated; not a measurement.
{"material": "amorphous HfO₂ on SiGe", "family": "amorphous insulators on silicon, germanium and other cubic channels", "design": {"channel": "SiGe", "host": "Hf", "guest": "Hf", "share": 0.4, "nitrogen": 0}, "what": "one periodic stack of amorphous HfO₂ and SiGe(001), with two interfaces", "formula": "Hf38Ge44O92Si44", "method": "A stack is periodic, with two abrupt interfaces on SiGe(001), and has no native oxide, interlayer, hydrogen or fixed charge. The insulator has just enough extra anions to take the electrons of the faces' cut bonds. The channel is an unstrained, ordered cell of eight atoms, and not a random alloy. The insulator was melted and quenched between the faces by the learned potential PET-MAD, with every mass set to 25 u, under restraints that keep the channel whole, its back bonds free of anions, the anions apart and the film unpolarised. Then r²SCAN relaxed it for up to about eight steps at one k-point, with the channel's inner planes held, and lined up the two sides by the potentials at their atoms. The insulator's edges are medians over 6 cells of the glass alone, which PET-MAD quenched and r²SCAN relaxed. They are from PBE0 with 1/ε∞ of exact exchange, in one snapshot of PET-MAD's zero-point and 300 K vibrations. The channel's edges are HSE06's at r²SCAN's lattice, with the valence edge raised as spin–orbit coupling raises r²SCAN's. The code is our DFT code, but for the channel's lattice and spin–orbit shift and the glass's ε∞, which are VASP's.", "check_against_measurements": {"summary": "This method failed its check, against internal photoemission from one group on 12 channels and photoemission from seven groups on silicon. Between channels, a change in the insulator's conduction edge over the channel's valence edge was 0.68 eV off (root mean square), where 0.5 was allowed and predicting no change gives 0.70. A change of insulator was 0.69 eV off for electrons, against 0.64, and 0.87 for holes, against 0.92. Without silica, both were about twice as far off as predicting no change. Against internal photoemission, the conduction edges of insulators other than silica lay 0.5 eV too low on silicon, on average, and 0.5 eV too high on germanium. Barriers for holes were 0.7 eV too high on average, and Al₂O₃'s and HfO₂'s on silicon 0.9 to 2.3 eV too high. Nine of the alloy channels weren't compared, SiGe among them. The channel's gap, which the barrier for electrons subtracts, is unchecked, as are the density, the permittivity and the bonds.", "properties": {}}, "caveats": ["The potential feels no long-range field, and it sets where the ions near the interface end up, and so the interface's dipole. Melting eight pairs again in r²SCAN moved their mean barriers by up to 0.7 eV, and the standard errors leave that out.", "A stack has a gap if r²SCAN gives it over 0.3 eV at its one k-point. The others are averaged in, and the mean is unsound if they are the majority.", "By our own rule, a cell is partly crystallised if its cations' strongest Bragg peak is over half a perfect crystal's. Glassy ones have 0.15 to 0.4 of it, and some lie between.", "The hybrid's gaps of these glasses can miss those of real films by about 2 eV either way. Silica's is 9.9 eV against a measured 8.9 (Afanas'ev and Stesmans, 2000)."], "this_stack": {"electron_barrier_ev": 2.42, "hole_barrier_ev": 2.933, "r2scan_gap_at_one_k_point_ev": 0.373}, "mean_of_all_stacks": {"electron_barrier_ev": 1.973, "hole_barrier_ev": 3.378, "percent_with_a_gap": 100.0}, "partly_crystallised": false, "strongest_bragg_peak_of_the_cations": 0.178, "mean_atom_of_the_channel_faces": {"bonds_to_insulator_anions": 1.938, "bonds_to_insulator_cations": 0.0, "bonds_along_the_face": 0.125, "share_with_under_four_bonds": 0.0}, "largest_force_left_ev_angstrom": 0.434, "quench_ps": 13.8, "structure_from_learned_potential": {"lattice_angstrom": [[11.106, 0.0, 0.0], [0.0, 11.106, 0.0], [0.0, 0.0, 32.188]], "sites_fractional": [["Si", 0.9922, 0.9798, 0.4358], ["Ge", 0.2825, 0.298, 0.4231], ["Si", 0.0305, 0.5396, 0.4297], ["Ge", 0.2055, 0.703, 0.4353], ["Si", 0.5298, 0.0105, 0.433], ["Ge", 0.727, 0.2273, 0.4278], ["Si", 0.5205, 0.4812, 0.439], ["Ge", 0.7866, 0.763, 0.4349], ["Si", 0.1285, 0.3971, 0.3848], ["Ge", 0.3861, 0.1233, 0.3904], ["Si", 0.1237, 0.8681, 0.3908], ["Ge", 0.3877, 0.6214, 0.3967], ["Si", 0.6129, 0.3675, 0.3853], ["Ge", 0.8897, 0.1215, 0.3904], ["Si", 0.633, 0.8723, 0.3905], ["Ge", 0.8881, 0.6312, 0.3844], ["Si", 0.0067, 0.255, 0.3467], ["Ge", 0.2478, 0.0004, 0.3482], ["Si", 0.0085, 0.7563, 0.3431], ["Ge", 0.2594, 0.5156, 0.3443], ["Si", 0.4986, 0.2439, 0.343], ["Ge", 0.753, 0.0023, 0.3464], ["Si", 0.5045, 0.7484, 0.3487], ["Ge", 0.7469, 0.4987, 0.3463], ["Si", 0.1223, 0.125, 0.3019], ["Ge", 0.3778, 0.375, 0.3019], ["Si", 0.1223, 0.625, 0.3019], ["Ge", 0.3778, 0.875, 0.3019], ["Si", 0.6223, 0.125, 0.3019], ["Ge", 0.8778, 0.375, 0.3019], ["Si", 0.6223, 0.625, 0.3019], ["Ge", 0.8778, 0.875, 0.3019], ["Si", 0.0027, 0.0, 0.2588], ["Ge", 0.2472, 0.25, 0.2588], ["Si", 0.0027, 0.5, 0.2588], ["Ge", 0.2472, 0.75, 0.2588], ["Si", 0.5027, 0.0, 0.2588], ["Ge", 0.7472, 0.25, 0.2588], ["Si", 0.5027, 0.5, 0.2588], ["Ge", 0.7472, 0.75, 0.2588], ["Si", 0.1223, 0.375, 0.2156], ["Ge", 0.3778, 0.125, 0.2156], ["Si", 0.1223, 0.875, 0.2156], ["Ge", 0.3778, 0.625, 0.2156], ["Si", 0.6223, 0.375, 0.2156], ["Ge", 0.8778, 0.125, 0.2156], ["Si", 0.6223, 0.875, 0.2156], ["Ge", 0.8778, 0.625, 0.2156], ["Si", 0.0027, 0.25, 0.1725], ["Ge", 0.2472, 0.0, 0.1725], ["Si", 0.0027, 0.75, 0.1725], ["Ge", 0.2472, 0.5, 0.1725], ["Si", 0.5027, 0.25, 0.1725], ["Ge", 0.7472, 0.0, 0.1725], ["Si", 0.5027, 0.75, 0.1725], ["Ge", 0.7472, 0.5, 0.1725], ["Si", 0.1223, 0.125, 0.1294], ["Ge", 0.3778, 0.375, 0.1294], ["Si", 0.1223, 0.625, 0.1294], ["Ge", 0.3778, 0.875, 0.1294], ["Si", 0.6223, 0.125, 0.1294], ["Ge", 0.8778, 0.375, 0.1294], ["Si", 0.6223, 0.625, 0.1294], ["Ge", 0.8778, 0.875, 0.1294], ["Si", 0.0038, 0.0023, 0.0882], ["Ge", 0.2493, 0.2444, 0.0841], ["Si", 0.0007, 0.5036, 0.0846], ["Ge", 0.251, 0.7424, 0.085], ["Si", 0.5015, 0.0023, 0.0854], ["Ge", 0.7416, 0.2523, 0.0867], ["Si", 0.5047, 0.5023, 0.0854], ["Ge", 0.7458, 0.7448, 0.0848], ["Si", 0.1201, 0.3738, 0.0435], ["Ge", 0.385, 0.1244, 0.0381], ["Si", 0.1181, 0.8726, 0.0465], ["Ge", 0.3917, 0.6273, 0.0392], ["Si", 0.6169, 0.3737, 0.0416], ["Ge", 0.8798, 0.1307, 0.0478], ["Si", 0.613, 0.8679, 0.0439], ["Ge", 0.8726, 0.6222, 0.038], ["Si", 0.9749, 0.2708, 0.0032], ["Ge", 0.2654, 0.9679, 0.0022], ["Si", 0.9753, 0.7808, 0.0022], ["Ge", 0.2711, 0.4776, 0.0024], ["Si", 0.4837, 0.2756, 0.9945], ["Ge", 0.7594, 0.9877, 0.0095], ["Si", 0.4881, 0.7734, 0.9918], ["Ge", 0.756, 0.4716, 0.9928], ["Hf", 0.6434, 0.984, 0.8231], ["O", 0.842, 0.2009, 0.7616], ["Hf", 0.7981, 0.5588, 0.886], ["O", 0.6409, 0.9224, 0.8844], ["Hf", 0.2833, 0.5531, 0.7413], ["O", 0.9583, 0.1711, 0.832], ["O", 0.8676, 0.8725, 0.9852], ["O", 0.1997, 0.1013, 0.6349], ["O", 0.9857, 0.262, 0.6811], ["O", 0.9794, 0.8671, 0.5752], ["O", 0.8174, 0.5372, 0.6487], ["Hf", 0.1274, 0.2586, 0.8366], ["O", 0.7477, 0.0287, 0.5797], ["Hf", 0.8379, 0.9097, 0.6126], ["O", 0.9834, 0.5449, 0.8971], ["O", 0.9401, 0.5005, 0.4666], ["O", 0.2838, 0.689, 0.6241], ["O", 0.9438, 0.973, 0.9022], ["Hf", 0.0977, 0.0163, 0.5903], ["O", 0.0436, 0.7435, 0.96], ["O", 0.6933, 0.1648, 0.8685], ["Hf", 0.6667, 0.1804, 0.7335], ["O", 0.1457, 0.9172, 0.7109], ["O", 0.2885, 0.0547, 0.5086], ["Hf", 0.0747, 0.0744, 0.9242], ["O", 0.9738, 0.0203, 0.6393], ["Hf", 0.2638, 0.7909, 0.6798], ["O", 0.4058, 0.3031, 0.6479], ["O", 0.3514, 0.5092, 0.6833], ["O", 0.5261, 0.3691, 0.8578], ["O", 0.6271, 0.5904, 0.8593], ["O", 0.1609, 0.1775, 0.8879], ["O", 0.4674, 0.8819, 0.5578], ["O", 0.1709, 0.4129, 0.7405], ["O", 0.1739, 0.4243, 0.8539], ["O", 0.8565, 0.7943, 0.6686], ["O", 0.7483, 0.2798, 0.6222], ["O", 0.2781, 0.2949, 0.528], ["O", 0.5281, 0.7085, 0.6212], ["Hf", 0.8634, 0.6705, 0.5446], ["O", 0.4949, 0.1934, 0.711], ["O", 0.5539, 0.2533, 0.5483], ["O", 0.3343, 0.888, 0.79], ["O", 0.8775, 0.5868, 0.8271], ["Hf", 0.7891, 0.2531, 0.8227], ["O", 0.4474, 0.4351, 0.7551], ["O", 0.3751, 0.9257, 0.6573], ["O", 0.3713, 0.3632, 0.9843], ["O", 0.7714, 0.7299, 0.9067], ["Hf", 0.6938, 0.6681, 0.6493], ["O", 0.6213, 0.9253, 0.7558], ["O", 0.6362, 0.1488, 0.7942], ["Hf", 0.0648, 0.5443, 0.8314], ["O", 0.6435, 0.7359, 0.7063], ["O", 0.642, 0.6132, 0.7733], ["O", 0.7178, 0.0267, 0.959], ["O", 0.6587, 0.5555, 0.4327], ["Hf", 0.8126, 0.5524, 0.77], ["O", 0.7906, 0.6966, 0.4863], ["O", 0.0571, 0.0436, 0.4731], ["O", 0.0307, 0.6301, 0.559], ["O", 0.0647, 0.141, 0.7477], ["Hf", 0.5064, 0.8928, 0.6159], ["Hf", 0.4196, 0.5619, 0.6259], ["Hf", 0.9447, 0.0356, 0.7856], ["Hf", 0.5329, 0.756, 0.7598], ["O", 0.5504, 0.7397, 0.9487], ["O", 0.9945, 0.3869, 0.8022], ["O", 0.391, 0.7421, 0.8762], ["Hf", 0.0179, 0.3259, 0.742], ["O", 0.198, 0.988, 0.9536], ["O", 0.5577, 0.4666, 0.4898], ["Hf", 0.1625, 0.1735, 0.5057], ["O", 0.4673, 0.9288, 0.4676], ["O", 0.7052, 0.4, 0.7933], ["O", 0.4129, 0.4887, 0.5715], ["O", 0.5544, 0.2476, 0.9522], ["O", 0.905, 0.6864, 0.7461], ["O", 0.0234, 0.1902, 0.9657], ["O", 0.1564, 0.6697, 0.7111], ["O", 0.0916, 0.7955, 0.6466], ["Hf", 0.5454, 0.482, 0.8091], ["Hf", 0.5665, 0.7488, 0.8833], ["O", 0.4135, 0.6303, 0.7961], ["O", 0.564, 0.8158, 0.8211], ["Hf", 0.3466, 0.8939, 0.513], ["Hf", 0.4928, 0.3839, 0.6953], ["Hf", 0.8246, 0.3717, 0.6672], ["O", 0.2136, 0.8864, 0.5664], ["O", 0.5751, 0.5126, 0.6572], ["Hf", 0.0841, 0.0961, 0.6846], ["O", 0.3863, 0.7284, 0.7214], ["O", 0.7277, 0.0711, 0.6921], ["Hf", 0.2307, 0.0276, 0.7688], ["O", 0.2468, 0.1711, 0.8038], ["O", 0.2531, 0.7624, 0.4843], ["O", 0.6699, 0.8845, 0.6446], ["O", 0.7114, 0.4738, 0.9388], ["O", 0.8772, 0.3655, 0.986], ["O", 0.0572, 0.1448, 0.5551], ["O", 0.0938, 0.9536, 0.7994], ["Hf", 0.1314, 0.7418, 0.5902], ["O", 0.154, 0.2653, 0.4531], ["O", 0.5174, 0.0824, 0.6223], ["O", 0.785, 0.5179, 0.5417], ["Hf", 0.2946, 0.7432, 0.8252], ["Hf", 0.7916, 0.9078, 0.9199], ["Hf", 0.7382, 0.9002, 0.7072], ["Hf", 0.7563, 0.4867, 0.482], ["Hf", 0.1182, 0.6326, 0.9215], ["O", 0.3721, 0.8586, 0.985], ["Hf", 0.4354, 0.369, 0.5272], ["O", 0.7661, 0.3119, 0.4717], ["O", 0.7879, 0.3765, 0.8712], ["O", 0.6782, 0.342, 0.7044], ["Hf", 0.6466, 0.1709, 0.591], ["O", 0.1801, 0.6241, 0.7918], ["O", 0.2619, 0.1132, 0.7112], ["Hf", 0.6351, 0.3081, 0.9], ["O", 0.8875, 0.4419, 0.7261], ["O", 0.7735, 0.7407, 0.592], ["O", 0.9084, 0.9349, 0.7316], ["O", 0.6248, 0.1131, 0.4483], ["Hf", 0.0034, 0.7825, 0.7075], ["O", 0.8881, 0.8847, 0.449], ["O", 0.1508, 0.6949, 0.8652], ["O", 0.8109, 0.9597, 0.8174], ["Hf", 0.3793, 0.1342, 0.6636], ["O", 0.2232, 0.5333, 0.9542], ["O", 0.3909, 0.3861, 0.4537]]}, "structure_after_r2scan": {"lattice_angstrom": [[11.106, 0.0, 0.0], [0.0, 11.106, 0.0], [0.0, 0.0, 32.188]], "sites_fractional": [["Si", 0.9939, 0.9816, 0.4356], ["Ge", 0.2821, 0.2992, 0.4236], ["Si", 0.0305, 0.537, 0.4297], ["Ge", 0.2042, 0.7041, 0.4365], ["Si", 0.5237, 0.0164, 0.4343], ["Ge", 0.7248, 0.229, 0.4295], ["Si", 0.5225, 0.4795, 0.4409], ["Ge", 0.7878, 0.7664, 0.4355], ["Si", 0.1278, 0.3961, 0.3849], ["Ge", 0.3837, 0.1257, 0.3905], ["Si", 0.1258, 0.8693, 0.39], ["Ge", 0.3851, 0.6218, 0.3959], ["Si", 0.6162, 0.3687, 0.3846], ["Ge", 0.8867, 0.1246, 0.3903], ["Si", 0.6288, 0.8739, 0.3928], ["Ge", 0.8886, 0.6321, 0.3852], ["Si", 0.007, 0.2546, 0.3469], ["Ge", 0.2481, 0.0011, 0.3478], ["Si", 0.0083, 0.7565, 0.3433], ["Ge", 0.2582, 0.5139, 0.3444], ["Si", 0.499, 0.2452, 0.3436], ["Ge", 0.7504, 0.0008, 0.3473], ["Si", 0.5052, 0.7488, 0.3494], ["Ge", 0.7488, 0.5, 0.3465], ["Si", 0.1223, 0.125, 0.3019], ["Ge", 0.3778, 0.375, 0.3019], ["Si", 0.1223, 0.625, 0.3019], ["Ge", 0.3778, 0.875, 0.3019], ["Si", 0.6223, 0.125, 0.3019], ["Ge", 0.8778, 0.375, 0.3019], ["Si", 0.6223, 0.625, 0.3019], ["Ge", 0.8778, 0.875, 0.3019], ["Si", 0.0027, 0.0, 0.2588], ["Ge", 0.2472, 0.25, 0.2588], ["Si", 0.0027, 0.5, 0.2588], ["Ge", 0.2472, 0.75, 0.2588], ["Si", 0.5027, 0.0, 0.2588], ["Ge", 0.7472, 0.25, 0.2588], ["Si", 0.5027, 0.5, 0.2588], ["Ge", 0.7472, 0.75, 0.2588], ["Si", 0.1223, 0.375, 0.2156], ["Ge", 0.3778, 0.125, 0.2156], ["Si", 0.1223, 0.875, 0.2156], ["Ge", 0.3778, 0.625, 0.2156], ["Si", 0.6223, 0.375, 0.2156], ["Ge", 0.8778, 0.125, 0.2156], ["Si", 0.6223, 0.875, 0.2156], ["Ge", 0.8778, 0.625, 0.2156], ["Si", 0.0027, 0.25, 0.1725], ["Ge", 0.2472, 0.0, 0.1725], ["Si", 0.0027, 0.75, 0.1725], ["Ge", 0.2472, 0.5, 0.1725], ["Si", 0.5027, 0.25, 0.1725], ["Ge", 0.7472, 0.0, 0.1725], ["Si", 0.5027, 0.75, 0.1725], ["Ge", 0.7472, 0.5, 0.1725], ["Si", 0.1223, 0.125, 0.1294], ["Ge", 0.3778, 0.375, 0.1294], ["Si", 0.1223, 0.625, 0.1294], ["Ge", 0.3778, 0.875, 0.1294], ["Si", 0.6223, 0.125, 0.1294], ["Ge", 0.8778, 0.375, 0.1294], ["Si", 0.6223, 0.625, 0.1294], ["Ge", 0.8778, 0.875, 0.1294], ["Si", 0.0036, 0.0016, 0.0883], ["Ge", 0.249, 0.2448, 0.0848], ["Si", 0.0004, 0.5025, 0.0848], ["Ge", 0.2508, 0.7428, 0.0858], ["Si", 0.501, 0.0016, 0.0857], ["Ge", 0.7439, 0.2508, 0.087], ["Si", 0.5043, 0.5027, 0.0858], ["Ge", 0.7469, 0.744, 0.0852], ["Si", 0.1198, 0.3724, 0.0436], ["Ge", 0.3824, 0.124, 0.0384], ["Si", 0.1177, 0.8712, 0.0469], ["Ge", 0.3891, 0.6274, 0.0396], ["Si", 0.6173, 0.3728, 0.0428], ["Ge", 0.8813, 0.1292, 0.0467], ["Si", 0.6145, 0.8678, 0.0444], ["Ge", 0.8729, 0.6214, 0.0376], ["Si", 0.9762, 0.2702, 0.0026], ["Ge", 0.2638, 0.9666, 0.0037], ["Si", 0.9767, 0.7793, 0.0022], ["Ge", 0.2699, 0.4768, 0.0037], ["Si", 0.4831, 0.276, 0.9968], ["Ge", 0.7612, 0.9846, 0.0099], ["Si", 0.4872, 0.774, 0.9935], ["Ge", 0.7555, 0.4692, 0.9944], ["Hf", 0.6339, 0.9821, 0.8244], ["O", 0.8346, 0.1919, 0.7635], ["Hf", 0.7953, 0.5559, 0.887], ["O", 0.6365, 0.9185, 0.8854], ["Hf", 0.2848, 0.5475, 0.741], ["O", 0.9531, 0.1735, 0.8327], ["O", 0.868, 0.8688, 0.9853], ["O", 0.2048, 0.0951, 0.6311], ["O", 0.9879, 0.2579, 0.6791], ["O", 0.9809, 0.8559, 0.5743], ["O", 0.8187, 0.5303, 0.6503], ["Hf", 0.1217, 0.2556, 0.8381], ["O", 0.7497, 0.0214, 0.5802], ["Hf", 0.8414, 0.9037, 0.613], ["O", 0.9793, 0.5479, 0.899], ["O", 0.9425, 0.499, 0.4672], ["O", 0.2849, 0.6812, 0.6267], ["O", 0.94, 0.972, 0.9032], ["Hf", 0.1048, 0.0097, 0.5856], ["O", 0.047, 0.7434, 0.9601], ["O", 0.6812, 0.1612, 0.8704], ["Hf", 0.663, 0.1727, 0.7341], ["O", 0.1441, 0.9144, 0.7113], ["O", 0.2582, 0.0503, 0.5276], ["Hf", 0.073, 0.0719, 0.9245], ["O", 0.9827, 0.012, 0.6362], ["Hf", 0.2646, 0.7879, 0.6813], ["O", 0.4061, 0.2993, 0.6471], ["O", 0.3545, 0.5043, 0.6834], ["O", 0.5204, 0.3685, 0.8587], ["O", 0.625, 0.5873, 0.8603], ["O", 0.1658, 0.1593, 0.8855], ["O", 0.4672, 0.8772, 0.558], ["O", 0.1731, 0.4084, 0.7362], ["O", 0.1611, 0.4198, 0.8592], ["O", 0.8574, 0.79, 0.6698], ["O", 0.7435, 0.2732, 0.6224], ["O", 0.2763, 0.2971, 0.5277], ["O", 0.5304, 0.7036, 0.6218], ["Hf", 0.8686, 0.6713, 0.5457], ["O", 0.493, 0.1863, 0.7101], ["O", 0.5508, 0.2459, 0.5475], ["O", 0.3242, 0.8879, 0.7913], ["O", 0.8753, 0.5785, 0.8281], ["Hf", 0.7789, 0.2447, 0.8243], ["O", 0.449, 0.4308, 0.7553], ["O", 0.3785, 0.9203, 0.6583], ["O", 0.373, 0.3653, 0.9855], ["O", 0.7689, 0.7267, 0.9076], ["Hf", 0.696, 0.6622, 0.6499], ["O", 0.6192, 0.9198, 0.7561], ["O", 0.6251, 0.1457, 0.795], ["Hf", 0.0624, 0.5417, 0.8327], ["O", 0.6455, 0.7288, 0.707], ["O", 0.6473, 0.6076, 0.7746], ["O", 0.716, 0.0235, 0.9598], ["O", 0.6528, 0.5613, 0.4344], ["Hf", 0.815, 0.5399, 0.7707], ["O", 0.7961, 0.6974, 0.4866], ["O", 0.0631, 0.0426, 0.4727], ["O", 0.0297, 0.6163, 0.5616], ["O", 0.0561, 0.1313, 0.7442], ["Hf", 0.5083, 0.8875, 0.6165], ["Hf", 0.4228, 0.5567, 0.6266], ["Hf", 0.9381, 0.0345, 0.7855], ["Hf", 0.5361, 0.7485, 0.7605], ["O", 0.5481, 0.7382, 0.9501], ["O", 0.0026, 0.3882, 0.7999], ["O", 0.3883, 0.7371, 0.8773], ["Hf", 0.0233, 0.3199, 0.7408], ["O", 0.1925, 0.9863, 0.9556], ["O", 0.5605, 0.4647, 0.4913], ["Hf", 0.1532, 0.18, 0.5088], ["O", 0.4482, 0.952, 0.4705], ["O", 0.7033, 0.3925, 0.7943], ["O", 0.4167, 0.4845, 0.5717], ["O", 0.5542, 0.2465, 0.9546], ["O", 0.9123, 0.6698, 0.7467], ["O", 0.0259, 0.1974, 0.9633], ["O", 0.16, 0.6672, 0.7136], ["O", 0.0897, 0.7843, 0.649], ["Hf", 0.5449, 0.4785, 0.8096], ["Hf", 0.5634, 0.7451, 0.8843], ["O", 0.4178, 0.6273, 0.7969], ["O", 0.5596, 0.8117, 0.8219], ["Hf", 0.3381, 0.8964, 0.5171], ["Hf", 0.493, 0.3772, 0.6954], ["Hf", 0.8246, 0.3636, 0.6674], ["O", 0.2159, 0.8635, 0.5691], ["O", 0.5769, 0.5066, 0.6577], ["Hf", 0.0871, 0.0942, 0.6811], ["O", 0.3889, 0.7244, 0.7221], ["O", 0.7317, 0.0661, 0.6931], ["Hf", 0.223, 0.0272, 0.7678], ["O", 0.2335, 0.1789, 0.7998], ["O", 0.2536, 0.7648, 0.4847], ["O", 0.6715, 0.8801, 0.645], ["O", 0.7099, 0.4729, 0.9405], ["O", 0.8764, 0.3646, 0.9867], ["O", 0.0422, 0.1443, 0.5557], ["O", 0.0885, 0.957, 0.8001], ["Hf", 0.1301, 0.7259, 0.5936], ["O", 0.1561, 0.2624, 0.4538], ["O", 0.5193, 0.0771, 0.6214], ["O", 0.7869, 0.5197, 0.5418], ["Hf", 0.295, 0.7386, 0.8256], ["Hf", 0.7882, 0.9048, 0.9202], ["Hf", 0.7369, 0.8947, 0.7077], ["Hf", 0.7588, 0.4906, 0.4827], ["Hf", 0.1188, 0.6314, 0.9216], ["O", 0.3733, 0.8613, 0.9859], ["Hf", 0.4365, 0.366, 0.5275], ["O", 0.7662, 0.3144, 0.4725], ["O", 0.7813, 0.3712, 0.8725], ["O", 0.6773, 0.3333, 0.7047], ["Hf", 0.6477, 0.1643, 0.5897], ["O", 0.1865, 0.61, 0.7936], ["O", 0.2587, 0.1127, 0.709], ["Hf", 0.6282, 0.3069, 0.9012], ["O", 0.8862, 0.428, 0.7262], ["O", 0.7766, 0.7342, 0.5936], ["O", 0.9019, 0.9195, 0.7357], ["O", 0.6226, 0.1163, 0.4494], ["Hf", 0.0033, 0.7762, 0.7092], ["O", 0.8881, 0.889, 0.4487], ["O", 0.1496, 0.6934, 0.8649], ["O", 0.8025, 0.9675, 0.819], ["Hf", 0.3795, 0.1301, 0.6619], ["O", 0.2215, 0.5335, 0.9555], ["O", 0.3959, 0.384, 0.454]]}, "definitions": "The barrier for holes is the channel's valence edge less the insulator's, and that for electrons is the insulator's conduction edge less the channel's. By our own rule, the glass's valence edge passes over one filled level for every 20 anions, which in oxides usually puts it 0.2 to 0.7 eV under the highest, and with nitrogen can put it further. Its conduction edge passes over up to as many empty levels that are spread over fewer than ten atoms.", "run_times": ["r²SCAN and HSE06 on the channel's crystal in our DFT code (8 atoms): 40 s on 16 vCPUs (AMD EPYC).", "melt, quench and vibrations of the glass with PET-MAD, 6 runs (99 atoms): 858 to 1,550 s each on 4 vCPUs (AMD EPYC, Intel Xeon).", "r²SCAN relaxation of the glass in our DFT code, 6 runs (99 atoms): 121 to 575 s each on 16 vCPUs (AMD EPYC, Intel Xeon).", "levels of the glass in our DFT code, once with HSE06 and twice with dielectric-dependent PBE0, 6 runs (99 atoms): 457 to 883 s each on 16 vCPUs (AMD EPYC, Intel Xeon).", "melt and quench of the insulator on the channel with PET-MAD, 10 runs (218 atoms): 521 to 1,100 s each on 16 vCPUs (AMD EPYC, Intel Xeon).", "r²SCAN relaxation of the stack in our DFT code, 10 runs (218 atoms): 183 to 471 s each on 16 vCPUs (AMD EPYC, Intel Xeon)."]}